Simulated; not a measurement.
{"formula": "Mg2Pd4AuBi", "space_group": "R-3m", "property": "optical response and colour of a metal", "method": {"name": "r²SCAN", "program": "dft", "known_error": "In our tests on 21 metals, its reflectance near 633 nm missed the measured one by 4 percentage points in the median, but by 19 to 28 in copper, TiN and AuAl₂, and in an earlier test by 38 in VN."}, "notes": ["The spectrum is that of independent particles, without local fields or spin–orbit coupling. The free electrons' damping isn't calculated, but taken as 0.1 eV. The transitions between bands are smeared by 0.1 eV, and their lifetimes, which would smooth peaks and dips, are left out.", "A reflectance is a flat surface's at normal incidence, and the colour is that of its mirror reflection in daylight. They and ε are means over polarisations. The film is free-standing and has that mean ε, and the sunlight is AM1.5G. The sphere is far smaller than the wavelength, and a value for a range is a mean over photon energy.", "The lowest plasmon is taken as the first energy at which ε₁ rises through zero with an ε₂ under 2, or under 5 if that zero is sharp."], "values": {"unscreened_plasma_energy_of_free_electrons_eV": 4.96, "least_unscreened_plasma_energy_over_polarisations_eV": 4.02, "polarisation_of_plasmon_and_onset": "across c", "lowest_plasmon_eV": null, "interband_onset_eV": null, "reflectance_percent": {"450 nm": 48, "550 nm": 51, "633 nm": 56, "650 nm": 57}, "permittivity_at_633_nm": {"ε1": -5.2, "ε2": 13}, "interband_ε2": {"0.5 eV": 78, "0.75 eV": 43, "1 eV": 28, "1.25 eV": 22, "1.5 eV": 17, "2 eV": 13, "3 eV": 9.7, "5 eV": 6.6}, "plasmonic_quality_−ε1/ε2_at_633_nm": 0.39, "colour_CIELAB": {"L*": 77, "a*": 3, "b*": 4, "C*": 5}, "sunlight_absorbed_by_an_opaque_piece_percent": 37, "daylight_through_a_10_nm_film_percent": 34, "width_of_hyperbolic_range_eV": 0.0, "absorption_of_a_small_sphere_in_water_um2_per_um3": {"400 to 700 nm": 23, "700 to 1350 nm": 6.0}, "mean_interband_ε2_from_800_to_2500_nm": 33}, "structure": {"cell": {"a": 4.553, "c": 22.81}, "sites": [["Mg", "6c", 0, 0, 0.2584], ["Pd", "6c", 0, 0, 0.1217], ["Pd", "6c", 0, 0, 0.3761], ["Au", "3a", 0, 0, 0], ["Bi", "3b", 0, 0, 0.5]], "relaxed_in": "r²SCAN", "starting_structure": "a calculated one from the Alexandria database"}, "ground_state": {"method": "r²SCAN", "program": "dft", "energy_above_hull_meV_per_atom": 62, "magnetic_order": "none"}, "notes_on_the_results": {"notes": ["The free electrons' plasma energy is 4.96 eV (5.4 across c and 4.0 along c). The plasmon is given for light polarised across c, where the crystal conducts best. That polarisation's ε₁ first rises through zero at 4.16 eV, but with an ε₂ of 6.6 that is too damped to count as a plasmon. That polarisation has no plasmon up to 24 eV.", "For light polarised across c, the ε₂ of the transitions between bands is already over 1 at 0.3 eV, the lowest energy that is looked at, so no onset is given.", "At 633 nm, depending on the polarisation, it reflects 54% across c and 61% along c, a contrast of 7 points.", "The absorption of a small sphere of it in water has no strong, clear peak between 0.5 and 5 eV, but rises to 65 μm² per μm³ by 5 eV. The sphere's plasmon needs ε₁ near −3.5 and a small ε₂.", "From 4.63 eV to 5.23 eV, ε₁ is negative for one polarisation and positive for another, and that is the widest of several such stretches. But to count as hyperbolic it has to be larger in size than ε₂ in both, and no such range is 0.05 eV wide. Within that stretch it comes nearest at 5.04 eV, where ε is −0.54 + 6.6i across c and 0.32 + 6.7i along c."]}, "run_times": {"this_property": ["r²SCAN single point with independent-particle optics (8 atoms, 500 k-points, 126 bands, k·p interpolation between the k-points): 96 s on 4 vCPUs (AMD EPYC)."]}}